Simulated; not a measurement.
{"material": "amorphous Sc₀.₇Zr₀.₃O₁.₆₅ on In₂AsP", "family": "amorphous insulators on silicon, germanium and other cubic channels", "design": {"channel": "In2AsP", "host": "Sc", "guest": "Zr", "share": 0.3, "nitrogen": 0}, "what": "band alignment of amorphous Sc₀.₇Zr₀.₃O₁.₆₅ and In₂AsP(001), as the mean of 10 stacks", "method": "A stack is periodic, with two abrupt interfaces on In₂AsP(001), and has no native oxide, interlayer, hydrogen or fixed charge. Both of the channel's faces end in In. The insulator has just enough extra anions to take the electrons of the faces' cut bonds. The channel is an unstrained, ordered cell of eight atoms, and not a random alloy. The insulator was melted and quenched between the faces by the learned potential PET-MAD, with every mass set to 25 u, under restraints that keep the channel whole, its back bonds free of anions, the anions apart and the film unpolarised. Then r²SCAN relaxed it for up to about eight steps at one k-point, with the channel's inner planes held, and lined up the two sides by the potentials at their atoms. The insulator's edges are medians over 6 cells of the glass alone, which PET-MAD quenched and r²SCAN relaxed. They are from PBE0 with 1/ε∞ of exact exchange, in one snapshot of PET-MAD's zero-point and 300 K vibrations. The channel's edges are HSE06's at r²SCAN's lattice, with the valence edge raised as spin–orbit coupling raises r²SCAN's. The code is our DFT code, but for the channel's lattice and spin–orbit shift and the glass's ε∞, which are VASP's. The optical permittivity is from r²SCAN in VASP.", "check_against_measurements": {"summary": "This method failed its check, against internal photoemission from one group on 12 channels and photoemission from seven groups on silicon. Between channels, a change in the insulator's conduction edge over the channel's valence edge was 0.68 eV off (root mean square), where 0.5 was allowed and predicting no change gives 0.70. A change of insulator was 0.69 eV off for electrons, against 0.64, and 0.87 for holes, against 0.92. Without silica, both were about twice as far off as predicting no change. Against internal photoemission, the conduction edges of insulators other than silica lay 0.5 eV too low on silicon, on average, and 0.5 eV too high on germanium. Barriers for holes were 0.7 eV too high on average, and Al₂O₃'s and HfO₂'s on silicon 0.9 to 2.3 eV too high. Nine of the alloy channels weren't compared, SiGe among them. The channel's gap, which the barrier for electrons subtracts, is unchecked, as are the density, the permittivity and the bonds.", "properties": {}}, "caveats": ["The potential feels no long-range field, and it sets where the ions near the interface end up, and so the interface's dipole. Melting eight pairs again in r²SCAN moved their mean barriers by up to 0.7 eV, and the standard errors leave that out.", "A stack has a gap if r²SCAN gives it over 0.3 eV at its one k-point. The others are averaged in, and the mean is unsound if they are the majority.", "By our own rule, a cell is partly crystallised if its cations' strongest Bragg peak is over half a perfect crystal's. Glassy ones have 0.15 to 0.4 of it, and some lie between.", "The hybrid's gaps of these glasses can miss those of real films by about 2 eV either way. Silica's is 9.9 eV against a measured 8.9 (Afanas'ev and Stesmans, 2000)."], "percent_of_stacks_with_a_gap": 100.0, "channel_gap_ev": 0.743, "values": {"electron_barrier_ev": 2.983, "hole_barrier_ev": 2.099, "insulator_gap_ev": 5.825, "density_g_cm3": 4.135, "optical_permittivity": 4.194}, "standard_errors_of_sampling": {"electron_barrier_ev": 0.139, "hole_barrier_ev": 0.114, "insulator_gap_ev": 0.126, "density_g_cm3": 0.042, "optical_permittivity": 0.031}, "standard_deviation_between_stacks_ev": 0.314, "with_the_glass_edges_from": {"r2scan": {"electron_barrier_ev": 2.279, "hole_barrier_ev": 1.23}, "hse06": {"electron_barrier_ev": 2.743, "hole_barrier_ev": 1.907}, "dielectric_dependent_pbe0_at_rest": {"electron_barrier_ev": 3.074, "hole_barrier_ev": 2.228}}, "partly_crystallised_but_counted_with_the_rest": {"stacks": "0 of 10", "cells_of_the_glass": "0 of 6"}, "definitions": "The barrier for holes is the channel's valence edge less the insulator's, and that for electrons is the insulator's conduction edge less the channel's. By our own rule, the glass's valence edge passes over one filled level for every 20 anions, which in oxides usually puts it 0.2 to 0.7 eV under the highest, and with nitrogen can put it further. Its conduction edge passes over up to as many empty levels that are spread over fewer than ten atoms.", "run_times": ["r²SCAN and HSE06 on the channel's crystal in our DFT code (8 atoms): 118 s on 16 vCPUs (AMD EPYC).", "melt, quench and vibrations of the glass with PET-MAD, 6 runs (106 atoms): 1,448 to 1,593 s each on 4 vCPUs (AMD EPYC, Intel Xeon).", "r²SCAN relaxation of the glass in our DFT code, 6 runs (106 atoms): 140 to 406 s each on 16 vCPUs (AMD EPYC, Intel Xeon).", "levels of the glass in our DFT code, once with HSE06 and twice with dielectric-dependent PBE0, 6 runs (106 atoms): 230 to 471 s each on 16 vCPUs (AMD EPYC, Intel Xeon).", "melt and quench of the insulator on the channel with PET-MAD, 10 runs (251 atoms): 441 to 1,296 s each on 16 vCPUs (AMD EPYC, Intel Xeon).", "r²SCAN relaxation of the stack in our DFT code, 10 runs (251 atoms): 242 to 664 s each on 16 vCPUs (AMD EPYC, Intel Xeon)."]}